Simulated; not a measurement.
{"formula": "Y4Rh2IrCu", "space_group": "P4/mmm", "property": "Mössbauer parameters", "of": {"nucleus": "193Ir"}, "method": {"name": "r²SCAN", "program": "dft", "known_error": "These runs use's own PAW data, which differ from the ground state's."}, "notes": ["Spin–orbit coupling is left out, which can move the gradients at and beside Ir. In our tests it moved some heavy elements' by next to nothing, and Bi's in Bi₂Se₃ by over half."], "values": {"sites": {"Ir": {"isomer_shift_mm_per_s": 1.86, "quadrupole_splitting_mm_per_s": -0.49, "Vzz_1e21_V_per_m2": -3.16, "asymmetry": 0, "Vzz_axis": "along c"}}}, "structure": {"cell": {"a": 4.87, "c": 6.798}, "sites": [["Y", "4i", 0, 0.5, 0.2535], ["Rh", "1a", 0, 0, 0], ["Rh", "1d", 0.5, 0.5, 0.5], ["Ir", "1b", 0, 0, 0.5], ["Cu", "1c", 0.5, 0.5, 0]], "relaxed_in": "r²SCAN", "starting_structure": "a calculated one from the Open Quantum Materials Database"}, "ground_state": {"method": "r²SCAN", "program": "dft", "energy_above_hull_meV_per_atom": 41, "magnetic_order": "none"}, "notes_on_the_results": {"notes": ["The parameters are for atoms at rest. Velocities are for the γ ray of 73 keV. The splitting has the sign of eQVzz, for the ground level's tabulated quadrupole moment Q of +751 mb (Stone, IAEA, INDC(NDS)-0833, 2021).", "At Ir, a coarser mesh of k-points changes the quadrupole splitting by 0.09 mm/s.", "By Löwdin's projections in the DFT code, Ir's d orbitals hold 8.13 electrons, and dxy + dx²−y² − (dxz + dyz)/2 − dz² is +0.01, with z along the axis of Vzz. These counts move charge from anions to cations, so they compare only between sites with like neighbours, and to about 0.03 electron. A positive imbalance makes Vzz more positive, but uneven p orbitals, which aren't counted, often outweigh it.", "The isomer shift is against Ir metal, from the density at the nucleus by a straight line that is fitted to the measured shifts of 7 sites. So few sites make the known error itself unsure, and five of them are complex ions, which we calculated in salts of our own choice."]}, "run_times": {"this_property": ["r²SCAN single point with electric field gradients (8 atoms, 2,400 k-points): 1.8 min on 4 vCPUs (Intel Xeon).", "r²SCAN single point with electric field gradients on a coarser k-mesh as a check (8 atoms, 1,210 k-points): 94 s on 4 vCPUs (Intel Xeon).", "r²SCAN single point (8 atoms, 490 k-points): 35 s on 4 vCPUs (Intel Xeon).", "Together these used 16 vCPU-minutes."]}}